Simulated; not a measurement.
{"formula": "AuSn2Bi", "space_group": "Cmcm", "property": "optical response and colour of a metal", "method": {"name": "r²SCAN+rVV10", "program": "dft", "known_error": "In our tests on 21 metals, its reflectance near 633 nm missed the measured one by 4 percentage points in the median, but by 19 to 28 in copper, TiN and AuAl₂, and in an earlier test by 38 in VN."}, "notes": ["The spectrum is that of independent particles, without local fields or spin–orbit coupling. The free electrons' damping isn't calculated, but taken as 0.1 eV. The transitions between bands are smeared by 0.1 eV, and their lifetimes, which would smooth peaks and dips, are left out.", "A reflectance is a flat surface's at normal incidence, and the colour is that of its mirror reflection in daylight. They and ε are means over polarisations. The film is free-standing and has that mean ε, and the sunlight is AM1.5G. The sphere is far smaller than the wavelength, and a value for a range is a mean over photon energy.", "r²SCAN+rVV10 puts the filled d bands of Au too high, so any transitions from them begin too low, in a true metal by some tenths of an eV. Local fields would change ε most for light polarised perpendicular to its layers.", "The lowest plasmon is taken as the first energy at which ε₁ rises through zero with an ε₂ under 2, or under 5 if that zero is sharp. The strongest peak of energy loss can lie far higher. Over 8 eV ε₁ often grazes zero, so the plasmon can be many eV wide, and another zero could have counted. Its energy hasn't been tested against measurement."], "values": {"unscreened_plasma_energy_of_free_electrons_eV": 5.68, "least_unscreened_plasma_energy_over_polarisations_eV": 2.72, "polarisation_of_plasmon_and_onset": "along a", "lowest_plasmon_eV": 12.4, "interband_onset_eV": null, "reflectance_percent": {"450 nm": 73, "550 nm": 76, "633 nm": 74, "650 nm": 74}, "permittivity_at_633_nm": {"ε1": -17, "ε2": 28}, "interband_ε2": {"0.5 eV": 95, "0.75 eV": 69, "1 eV": 51, "1.25 eV": 46, "1.5 eV": 38, "2 eV": 27, "3 eV": 9.8, "5 eV": 4.2}, "plasmonic_quality_−ε1/ε2_at_633_nm": 0.6, "colour_CIELAB": {"L*": 90, "a*": -2, "b*": 1, "C*": 2}, "sunlight_absorbed_by_an_opaque_piece_percent": 25, "daylight_through_a_10_nm_film_percent": 15, "width_of_hyperbolic_range_eV": 0.0, "absorption_of_a_small_sphere_in_water_um2_per_um3": {"400 to 700 nm": 10, "700 to 1350 nm": 2.5}, "mean_interband_ε2_from_800_to_2500_nm": 57}, "structure": {"cell": {"a": 3.344, "b": 28.496, "c": 4.622}, "sites": [["Au", "4c", 0, 0.1898, 0.25], ["Sn", "4c", 0, 0.2882, 0.25], ["Sn", "4c", 0, 0.6116, 0.25], ["Bi", "4c", 0, 0.4538, 0.25]], "relaxed_in": "r²SCAN+rVV10", "starting_structure": "a calculated one from the Alexandria database"}, "ground_state": {"method": "r²SCAN+rVV10", "program": "dft", "energy_above_hull_meV_per_atom": 74, "magnetic_order": "none"}, "notes_on_the_results": {"notes": ["The free electrons' plasma energy is 5.68 eV (7.7 along a, 2.7 along b and 5.5 along c). The plasmon is given for light polarised along a, where the crystal conducts best. With the transitions between bands, the lowest plasmon lies at 12.40 eV, where that polarisation's ε₁ rises through zero and ε₂, with the free electrons' part, is 0.74.", "For light polarised along a, the ε₂ of the transitions between bands is already over 1 at 0.3 eV, the lowest energy that is looked at, so no onset is given. A clear window, in which it stays under 1 just above the plasmon, is looked for only where the plasmon lies under 5 eV.", "At 633 nm, by axis, ε is −28 + 17i along a, −1.2 + 40i along b and −21 + 27i along c. Depending on the polarisation, it reflects 84% along a, 65% along b and 74% along c, a contrast of 19 points.", "The absorption of a small sphere of it in water has no strong, clear peak between 0.5 and 5 eV, but rises to 124 μm² per μm³ by 5 eV. The sphere's plasmon needs ε₁ near −3.5 and a small ε₂.", "From 0.3 eV, the lowest energy that is looked at, to 1.92 eV, ε₁ is negative for one polarisation and positive for another. But to count as hyperbolic it has to be larger in size than ε₂ in both, and no such range is 0.05 eV wide. Within that stretch it comes nearest at 0.88 eV, where ε is −75 + 51i along a, 19 + 47i along b and −49 + 84i along c."]}, "run_times": {"this_property": ["r²SCAN+rVV10 single point with independent-particle optics (8 atoms, 450 k-points, 127 bands, k·p interpolation between the k-points): 45 s on 16 vCPUs (AMD EPYC)."]}}